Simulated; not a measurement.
{"fragment": "CH3C(CH2)CH3", "formula": "C4H8", "face": "D0₂₃-ZrAl₃(110)", "about": "Part of a network of reactions for the thermal atomic layer deposition of ZrAl3 on itself. The slab was cut from the crystal at rev-vdW-DF2's lattice (a = 4.007, c = 17.296 Å), and is 8.6 Å thick, with its lowest 57% of atoms held and Al outermost. In rev-vdW-DF2 it had the lowest surface energy of 26 endings of 5 low-index faces that aren't polar, each in its smallest cell, at chemical potentials midway between those of the film's equilibria with its two neighbouring solids. In rev-vdW-DF2's tests of this slab with Cl, CO and an adatom, a finer k-mesh than the energies' moved an energy of adsorption by up to 0.03 eV (1.9%), a wider cell (where the site was the same) by 0.01 eV (0.7%), and more held layers by 0.05 eV (3.6%), where the percentages are of those energies' mean size. The film is taken to be this form of the crystal, though it may grow in another, or be amorphous.", "method": "Plane-wave PAW DFT. rev-vdW-DF2 made the structures and vibrations, from starts that learned potentials proposed, and r²SCAN+rVV10, optB88-vdW and RPBE are single points on those structures. optB88-vdW is close kin to rev-vdW-DF2, so their agreement shows little, and RPBE has no dispersion, so it binds large fragments too weakly. A star marks what is adsorbed. Each fragment is alone in its cell on a clean face, where a film that grows is crowded and rough. Energies are electronic, with no zero-point energy unless they say so. The slab is Al66Zr18, with its lowest 48 atoms held, in a cell of 1.47 nm² by 25 Å, with a dipole correction. Its k-mesh is 2×2 shifted for structures and 3×3 shifted for energies, which are extrapolated from a Gaussian smearing of 0.2 eV. Each energy had a search for lower electronic states. rev-vdW-DF2's also tested for a magnet, and the other methods have spin only where it found one. Free molecules and solids were relaxed in rev-vdW-DF2 too, in cells and meshes of their own, and each method has one cutoff for them and the slab. Atoms count as bonded within 1.22 times the sum of their covalent radii plus 0.1 Å, and hollows of different stacking aren't told apart. Wavenumbers are with the slab held still, so by the reduced mass the stretch of a bond to one of its atoms is too low, by up to about half where that atom is much the lighter.", "search": "The learned potential PET-MAD relaxed 112 starts, which were made by docking it at random sites. It then tried 64 changes to the lowest. Another learned potential relaxed 144 more starts. DFT relaxed 5 of the proposed structures.", "known_errors": ["Against 9 binding energies of H, O and small molecules on Ru, Rh and Ir, derived from measurements, the mean absolute error was 0.33 eV (29% of the mean size) in rev-vdW-DF2, 0.49 (43%) in r²SCAN+rVV10, 0.33 (29%) in optB88-vdW and 0.29 (25%) in RPBE. In rev-vdW-DF2, all of them were too strong. RPBE's error is mostly that of NH₃ and two alkanes, which it binds too weakly or not at all. In rev-vdW-DF2, 7 differences between them of over 0.2 eV (0.61 on average) were 25% off, and 100% had the right sign. So rev-vdW-DF2 missed our pass mark (0.2 eV and 25%, with differences under 50% off and 85% right in sign). Trends between faces are barely tested. No measured case had a halogen, a precursor or a large ligand, or was on Mo or a compound.", "A random 75 early fragments were searched again, about three times as hard and from another seed. In rev-vdW-DF2 that found a state over 0.1 eV lower (3% of a mean formation energy) in 6 of them, by at most 0.8 eV. The larger ones among them had had about 50 to 65 starts on PET-MAD, where later ones have 112."], "adsorption_energy_eV": {"reaction": "CH3C(CH2)CH3(g) → CH3C(CH2)CH3*", "rev-vdW-DF2": -0.89, "r²SCAN+rVV10": -0.87, "optB88-vdW": -0.96, "RPBE": -0.07, "range": "0.89 eV, 128% of their mean size (0.09 eV without RPBE)", "signs": "agree"}, "formation_energy_eV": {"reaction": "4 CH4(g) → CH3C(CH2)CH3* + 4 H2(g)", "rev-vdW-DF2": 2.41, "r²SCAN+rVV10": 2.83, "optB88-vdW": 2.31, "RPBE": 3.61, "range": "1.30 eV, 47% of their mean size (0.52 eV without RPBE)", "signs": "agree"}, "desorption": {"about": "Whole, by detailed balance with an ideal gas, assuming that every collision sticks with no barrier, on 15 sites a nm². It may react sooner. The adsorbate's atoms vibrate harmonically on a rigid slab, with imaginary modes and those under 50 cm⁻¹ raised to that, which understates the entropy of what is loosely bound.", "°C": [200, 300, 400], "rev-vdW-DF2_zero_point_change_on_adsorbing_eV": -0.0, "free_energy_of_adsorption_at_10_Pa_eV": {"rev-vdW-DF2": [0.42, 0.69, 0.95], "r²SCAN+rVV10": [0.43, 0.7, 0.97], "optB88-vdW": [0.34, 0.61, 0.88]}, "log10_rate_constant_per_s": {"rev-vdW-DF2": [8.5, 10.0, 11.1], "r²SCAN+rVV10": [8.6, 10.1, 11.2], "optB88-vdW": [7.7, 9.4, 10.6], "range": [0.9, 0.7, 0.6]}, "unbound_at_this_structure_or_too_weakly_bound_for_a_rate_in": ["RPBE"]}, "in_rev-vdW-DF2": {"bonded": "C to 1 Al (×2)", "bonds_to_the_slab_Å": {"C1–Al(s)": [2.01], "C4–Al(s)": [2.04]}, "own_bonds_Å": {"C1–C4": 1.54, "C4–C5": 1.53, "C4–C9": 1.53}, "bader_charge_e": -1.35, "bader_charges_e": {"C1": -0.66, "C4": -0.54, "C5": 0.01, "C9": 0.01}, "work_function_eV": {"clean": 4.21, "with_it": 4.39}, "largest_move_of_a_slab_atom_Å": 0.28, "wavenumbers_cm-1": "64 85 139 188 204 263 279 323 372 437 557 604 793 920 931 972 1003 1031 1103 1156 1179 1337 1354 1376 1415 1425 1434 1438 2856 2871 2877 2928 2934 2936 2968 2969", "poses_and_their_eV_above_it_on_the_structures_mesh": [["C to 1 Al (×2)", 0.0], ["C to 1 Al", 0.25], ["no bond to the slab", 0.32], ["C to 1 Al (×2); H to 1 Zr", 0.38]], "structure_Å": "C1 0.00 0.00 1.99; H2 -0.75 0.81 2.09; H3 0.72 0.14 2.83; C4 -0.69 -1.38 2.09; C5 0.31 -2.42 2.59; H6 1.22 -2.45 1.96; H7 0.63 -2.17 3.62; H8 -0.12 -3.44 2.60; C9 -1.90 -1.34 3.03; H10 -2.40 -2.32 3.11; H11 -1.57 -1.05 4.05; H12 -2.65 -0.60 2.70; Al(s) 0.88 0.36 0.23; Al(s) -1.32 -1.87 0.21"}, "run_times": ["a search for a fragment's poses with the learned potential PET-MAD (96 atoms): 409 s on 16 vCPUs (Intel Xeon).", "relaxations with a learned potential, and not DFT (96 atoms): 22 s on one shared H100.", "rev-vdW-DF2 relaxation of a slab, 6 runs (84 to 96 atoms): 34 to 258 s each on 16 vCPUs (AMD EPYC, Intel Xeon).", "rev-vdW-DF2 single point on a slab, with a search for lower electronic states, 3 runs (84 to 96 atoms): 63 to 273 s each on 16 vCPUs (AMD EPYC, Intel Xeon).", "r²SCAN+rVV10 single point on a slab, with a search for lower electronic states, 2 runs (84 to 96 atoms): 99 to 125 s each on 16 vCPUs (AMD EPYC).", "optB88-vdW single point on a slab, with a search for lower electronic states, 2 runs (84 to 96 atoms): 56 to 77 s each on 16 vCPUs (AMD EPYC, Intel Xeon).", "RPBE single point on a slab, with a search for lower electronic states, 2 runs (84 to 96 atoms): 31 to 47 s each on 16 vCPUs (AMD EPYC).", "rev-vdW-DF2 force constants of an adsorbate by finite differences in the DFT code, 2 runs (96 atoms): 602 to 735 s each on 16 vCPUs (AMD EPYC)."]}